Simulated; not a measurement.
{"formula": "YRhO3", "space_group": "Cmcm", "property": "spin–orbit splittings at the band edges", "method": {"name": "r²SCAN with spin–orbit coupling", "program": "dft", "known_error": "In our tests on 11 semiconductors with no atom heavier than tellurium, r²SCAN's split-off energies were typically 5% under the measured ones (in Carrier and Wei, arXiv:cond-mat/0403409), while its gaps are usually too narrow, and its spin splittings have had only one test against measurement (Sakano et al., arXiv:1205.3005)."}, "notes": ["The bands, and so the gap, were made self-consistent with spin–orbit coupling, with no atom moved.", "The crystal has an inversion, which with time reversal keeps every level twofold, so no band's spins are split.", "Coordinates of k are in the reciprocal axes of the conventional cell.", "The remaining notes are on the crystal's structure and ground state.", "In our tests on compounds of Rh, Ir, Pd, Pt or Au with oxygen or a halogen, the gap in r²SCAN was typically 30 to 50% narrower than HSE06's, which may itself be too wide."], "caution": "The crystal's structure or ground state is in some doubt; see the notes after the results.", "values": {"r²SCAN_gap_without_the_coupling_eV": 1.36, "r²SCAN_gap_with_the_coupling_eV": 1.37, "valence_top_at": "near k = (0.44, 0.98, 0)", "conduction_bottom_at": "near k = (0.35, 1, 0.32)", "valence_spin_splitting_meV": 0, "valence_spin_splitting_coefficient_α_eV_Å": 0, "conduction_spin_splitting_meV": 0, "conduction_spin_splitting_coefficient_α_eV_Å": 0}, "structure": {"cell": {"a": 3.191, "b": 9.586, "c": 7.288}, "sites": [["Y", "4c", 0, 0.247, 0.25], ["Rh", "4a", 0, 0, 0], ["O", "4c", 0, 0.909, 0.25], ["O", "8f", 0, 0.3648, 0.5507]], "relaxed_in": "r²SCAN", "starting_structure": "a calculated one from the Alexandria database"}, "ground_state": {"method": "r²SCAN", "program": "dft", "energy_above_hull_meV_per_atom": 30, "magnetic_order": "none"}, "notes_on_the_results": {"notes": ["Without the coupling, neither edge is a threefold level that lies clear of the other bands, so no split-off energy is given.", "The remaining notes are on the crystal's structure and ground state.", "The crystal lies 30 meV per atom above another structure of this formula, one from the Materials Project in space group Pnma."]}, "run_times": {"this_property": ["r²SCAN+SOC single point with band energies (10 atoms, 96 k-points, with a search for the band edges over many further k-points): 11 s on 16 vCPUs (AMD EPYC)."]}}